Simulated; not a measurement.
{"series": "As on O's site in α-Ga2O3, at each charge, as a scatterer of heat", "what_changes": "the charge", "about": "These values are gathered from the members' own records, and the series may have further members that aren't given here. A pair of members is compared in the methods that have both. The methods disagree on it if two put it in opposite orders, each by more than any stated margin, and it's otherwise too close to tell if one is within that margin. Signs are counted likewise. A percentage is null where the mean size is within the margin. Agreement between methods doesn't show that they're right.", "quantities": [{"quantity": "the thermal resistivity that 1e20 defects per cm³ add at 300 K, in m K/kW", "methods_and_checks": ["Each value is from VASP's force constants in that method, our T-matrix for one defect, and phono3py's Boltzmann equation, with our own sum over the three lowest branches. HSE06 and PBEsol take part of their force constants from r²SCAN, so the three aren't independent. Scattering by free carriers is left out, and for dopants that give them the measured added resistivity is typically four times r²SCAN's. For other impurities r²SCAN's is typically off by a factor of 1.6, either way. Both missed our pass mark of 1.5. Defects nearly always lower the conductivity, so the tally of signs says little here."], "members": [{"member": "a charge of +5", "note": "It's rough in every method, for a reason that its own record gives. In r²SCAN the guest has moved 1.1 Å off the site of the O that it replaces, so it isn't a plain substitution, and is more like an interstitial beside a vacancy.", "r²SCAN": 53.4, "HSE06": 57.7, "PBEsol": 56.9}, {"member": "a charge of −1", "r²SCAN": 25.8, "HSE06": 27.9, "PBEsol": 27.4}], "agreement": {"all methods": {"on_each_member's_sign": {"agree": 2, "disagree": 0}, "on_each_pair's_order": {"agree": 1, "disagree": 0}}, "HSE06 against r²SCAN": {"on_each_member's_sign": {"agree": 2, "disagree": 0}, "on_each_pair's_order": {"agree": 1, "disagree": 0}, "mean_difference": 3.2, "mean_absolute_difference_as_percent_of_the_mean_size": 8.1, "mean_absolute_difference_in_changes_between_members_as_percent_of_their_mean_size": 8.0}, "PBEsol against r²SCAN": {"on_each_member's_sign": {"agree": 2, "disagree": 0}, "on_each_pair's_order": {"agree": 1, "disagree": 0}, "mean_difference": 2.55, "mean_absolute_difference_as_percent_of_the_mean_size": 6.4, "mean_absolute_difference_in_changes_between_members_as_percent_of_their_mean_size": 6.9}}}, {"quantity": "the fall in the conductivity, as a mean over directions, at 300 K with 1e20 defects per cm³, in per cent", "methods_and_checks": ["Each value is from VASP's force constants in that method, our T-matrix for one defect, and phono3py's Boltzmann equation, with our own sum over the three lowest branches. HSE06 and PBEsol take part of their force constants from r²SCAN, so the three aren't independent. Scattering by free carriers is left out, and for dopants that give them the measured added resistivity is typically four times r²SCAN's. For other impurities r²SCAN's is typically off by a factor of 1.6, either way. Both missed our pass mark of 1.5. Defects nearly always lower the conductivity, so the tally of signs says little here."], "members": [{"member": "a charge of +5", "note": "It's rough in every method, for a reason that its own record gives. In r²SCAN the guest has moved 1.1 Å off the site of the O that it replaces, so it isn't a plain substitution, and is more like an interstitial beside a vacancy.", "r²SCAN": 46.4, "HSE06": 45.6, "PBEsol": 46.2}, {"member": "a charge of −1", "r²SCAN": 29.4, "HSE06": 28.9, "PBEsol": 29.3}], "agreement": {"margin": 1.0, "all methods": {"on_each_member's_sign": {"agree": 2, "disagree": 0}, "on_each_pair's_order": {"agree": 1, "disagree": 0}}, "HSE06 against r²SCAN": {"on_each_member's_sign": {"agree": 2, "disagree": 0}, "on_each_pair's_order": {"agree": 1, "disagree": 0}, "mean_difference": -0.65, "mean_absolute_difference_as_percent_of_the_mean_size": 1.7, "mean_absolute_difference_in_changes_between_members_as_percent_of_their_mean_size": 1.8}, "PBEsol against r²SCAN": {"on_each_member's_sign": {"agree": 2, "disagree": 0}, "on_each_pair's_order": {"agree": 1, "disagree": 0}, "mean_difference": -0.15, "mean_absolute_difference_as_percent_of_the_mean_size": 0.4, "mean_absolute_difference_in_changes_between_members_as_percent_of_their_mean_size": 0.6}}}, {"quantity": "the guest's mean stiffness against being moved alone, as a change in per cent from that of the atom that it replaces", "methods_and_checks": ["Each value is from VASP's force constants in that method, our T-matrix for one defect, and phono3py's Boltzmann equation, with our own sum over the three lowest branches. HSE06 and PBEsol take part of their force constants from r²SCAN, so the three aren't independent. Scattering by free carriers is left out, and for dopants that give them the measured added resistivity is typically four times r²SCAN's. For other impurities r²SCAN's is typically off by a factor of 1.6, either way. Both missed our pass mark of 1.5."], "members": [{"member": "a charge of +5", "note": "It's rough in every method, for a reason that its own record gives. In r²SCAN the guest has moved 1.1 Å off the site of the O that it replaces, so it isn't a plain substitution, and is more like an interstitial beside a vacancy.", "r²SCAN": 51.0, "HSE06": 61.0, "PBEsol": 48.0}, {"member": "a charge of −1", "r²SCAN": 63.0, "HSE06": 64.0, "PBEsol": 63.0}], "agreement": {"margin": 2.0, "all methods": {"on_each_member's_sign": {"agree": 2, "disagree": 0}, "on_each_pair's_order": {"agree": 1, "disagree": 0}}, "HSE06 against r²SCAN": {"on_each_member's_sign": {"agree": 2, "disagree": 0}, "on_each_pair's_order": {"agree": 1, "disagree": 0}, "mean_difference": 5.5, "mean_absolute_difference_as_percent_of_the_mean_size": 9.6, "mean_absolute_difference_in_changes_between_members_as_percent_of_their_mean_size": 75.0}, "PBEsol against r²SCAN": {"on_each_member's_sign": {"agree": 2, "disagree": 0}, "on_each_pair's_order": {"agree": 1, "disagree": 0}, "mean_difference": -1.5, "mean_absolute_difference_as_percent_of_the_mean_size": 2.6, "mean_absolute_difference_in_changes_between_members_as_percent_of_their_mean_size": 25.0}}}]}